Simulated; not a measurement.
{"property": "binding of a point defect to a dislocation", "host": "BP", "host_structure": "zinc-blende", "dislocation": "30° Shockley partial", "burgers_vector": "1/6⟨112⟩, 1.85 Å long", "line": "⟨110⟩", "glide_plane": "{111}", "core": "P core", "form": "glide set, with its core atoms paired along the line", "defect": "Sn in place of B", "series": ["Substitutes for B, and its vacancy, at the 30° Shockley partial (P core) in BP, by defect", "Sn in place of B at the dislocations of BP, by dislocation"], "definition": "The defect's energy in the perfect crystal less that at its best place found at the core, each over the same cell without it, so that a positive value means attraction. The defect is defined by the atoms added and removed, and may take any shape. The main value has the Fermi level at the middle of each method's own gap, and on each side the charge that HSE06 makes stable there, among those found. The cores' own bands keep their filling.", "cell": "A periodic cell of 576 atoms, 12.8 Å long along the line, has two straight dislocations of opposite sign, joined by a ribbon of intrinsic stacking fault. Each lies 15 Å from the nearest other, and the cell was strained to cancel its mean stress, except along the line. The two cores are chemically unlike, and can carry opposite charges, which shifts each one's electrostatic potential. One dislocation takes the defect.", "method": "Plane-wave PAW DFT in our DFT code, at 0 K, with no vibrations or spin–orbit coupling. Every run has a cutoff of 330 eV (the middle of its fade, and below the program's default for many elements) and Gaussian smearing of 0.01 eV. r²SCAN relaxed the structures, at its own lattice. The values in HSE06 and a dielectric-dependent r²SCAN hybrid (11.4% exact exchange, which is 1/ε∞ in r²SCAN) are single points on those. Each supercell's energy follows our DFT code's search for lower electronic states, magnetic ones included. The reference is a perfect supercell of 576 atoms with the same length along the line. Forces are under 0.02 eV/Å, at the k-point (¼, ¼, ¼). Charged cells have Kumagai and Oba's correction, with r²SCAN's static permittivity (a mean of 8.8), and the two cells are aligned by the potential at the atoms farthest from the cores. A charge counts only where our own test finds its carriers bound to the defect, and not spread through the cell or along a core. A carrier that only a hybrid's own relaxation would trap is missed.", "search": "At the core the learned potential PET-MAD made 68 relaxations, from unlike sites and from random leaps. At each charge of the main search another learned potential relaxed 47 starts. DFT relaxed 18 structures: the lowest of those and some sites picked for their strain or bonding, and at other charges its own lowest and some with a bond opened. The perfect crystal was searched likewise, with 3 in DFT.", "known_errors": "This kind of calculation missed its small check against measurements. In Si, r²SCAN binds neutral O 44% and neutral B 90% more strongly than measured, and neutral Au 53% more weakly, though measurements average over sites. A weaker check of sites, mostly against images of nitride alloys, passed with 9 of 10: in eight cases in GaN, AlN and diamond (four from one experiment) r²SCAN puts the solute on the observed side of the core, as its size alone would, and in GaN it picks the dislocation that gathers more Al, but not the one that gathers more Mg. Binding energies in other hosts, and the charge levels, are unchecked. In 15 repeats, a cell with 1.8 times the atoms changed r²SCAN's binding by 0.025 eV (3%) on average, and by up to 0.08 eV (20%) for a charged dopant in GaAs. In 5, a longer line changed it by 0.016 eV (1%) on average. In 29 random cases, two searches from different seeds, one twice as wide and neither with exchanges of atoms, gave main values within 0.05 eV in 25. For a vacancy and an interstitial in SiC they differed by 0.6 and 0.7 eV (19 and 66%). In 6 cases the energy at some charge differed by over 0.1 eV, so the other charges and the levels are less sure. On 67 bindings in 14 semiconductors, r²SCAN in VASP differed by 0.024 eV (2%) on average, and at most by 0.18 eV (43%), for Cu in InP. That leaves out five in which VASP ended in another spin state, and those in which it gave no value. In 58 tests of r²SCAN, PBEsol and RPBE on small cells, these settings gave forces within 0.5% of those at 600 eV with the default cores.", "doubts": ["A charged defect's binding here includes the electrostatic potential of a charged line, which depends on the distance to the other core, and in a real crystal on its screening."], "charge": {"at_the_core": 1, "in_the_perfect_crystal": 1}, "binding_energy_eV": {"r²SCAN": 1.09, "HSE06": 1.07, "dielectric-dependent r²SCAN hybrid": 1.09}, "agreement": "All find attraction. They span 0.02 eV, or 2% of their mean size.", "by_charge": {"+1": {"r²SCAN at the core": "4 P at 2.33–2.39 Å, 0.0 μB", "r²SCAN in the perfect crystal": "4 P at 2.33 Å, 0.0 μB", "binding_eV": {"r²SCAN": 1.09, "HSE06": 1.07}}, "0": {"r²SCAN at the core": "4 P at 2.33–2.39 Å, 1.0 μB", "r²SCAN in the perfect crystal": "leaves electrons in a band"}, "−1": {"r²SCAN at the core": "5 P at 2.35–2.73 Å, 0.0 μB", "r²SCAN in the perfect crystal": "leaves electrons in a band"}, "−3": {"r²SCAN at the core": "leaves electrons in a band", "r²SCAN in the perfect crystal": "not calculated"}}, "charge_levels": {"about": "Transitions between the charges that count, in eV above the perfect crystal's valence edge, so with no shallow, hydrogen-like ones. HSE06 has only the charges that r²SCAN makes stable, or nearly so, in or near its gap, at the core or in the crystal. The core's are given only within the window in which the clean core stays neutral, as judged by the clean array's bands and by opening a bond to trap two carriers.", "r²SCAN": {"crystal's_gap": 1.42, "in_the_perfect_crystal": "none found", "window": [0.15, 1.15], "at_the_core": {"+1/−1": 0.77}, "binding_eV_with_the_Fermi_level_at_the_window's_ends": [1.09, 1.86]}, "HSE06": {"crystal's_gap": 1.96, "in_the_perfect_crystal": "none found", "window": [0.16, 1.68], "at_the_core": {"+1/−1": 1.13}, "binding_eV_with_the_Fermi_level_at_the_window's_ends": [1.07, 2.16]}}, "by_place": {"about": "r²SCAN's binding at each unlike place that it relaxed, with the charge +1 there and in the perfect crystal.", "columns": ["x from the core's middle (Å)", "y", "the clean site's volume (% over the crystal's)", "nearest atoms", "binding (eV)"], "rows": [[0.4, 2.5, 7.0, "4 P at 2.33–2.39 Å", 1.09], [0.4, 2.5, 5.9, "4 P at 2.33–2.40 Å", 1.06], [-2.4, 2.6, 0.9, "4 P at 2.35–2.36 Å", 0.61], [-1.6, 0.0, -0.1, "4 P at 2.34–2.40 Å", 0.6], [-1.6, 0.0, 7.5, "4 P at 2.34–2.40 Å", 0.59], [1.5, 0.0, 7.2, "4 P at 2.34–2.39 Å", 0.49], [-6.5, -7.9, 0.0, "4 P at 2.33 Å", 0.01, "between the dislocations"], [0.9, -5.5, -3.3, "4 P at 2.30–2.32 Å", -0.92]]}, "structures_in_r²SCAN": {"about": "Of the main states. Atoms are given in Å from the guest, with z along the line, and at the core y normal to {111}. The crystal's nearest neighbours are 1.96 Å apart. A Löwdin charge depends on its basis, and suits only a comparison of the two places.", "clean_core": {"period_ang": 6.42, "in_6.42_ang_of_line": {"rings_of_3_4_5_or_7_atoms": {"5": 3}, "atoms_without_their_four_usual_neighbours": {"P bonded to 3 B and 1 P": 2}}, "shortest_and_longest_bonds_ang": {"B–P": [1.9, 2.08], "P–P": [2.35, 2.35]}, "least_and_greatest_bond_angle_deg": [92, 123]}, "at_the_core": {"ang_from_the_core's_middle": 2.5, "side": "away from the extra half-plane (stretched)", "clean_site's_Voronoi_volume_percent_over_the_crystal's": 7.0, "clean_site's_neighbours": {"P": 4}, "electron's_potential_energy_at_the_clean_site_over_the_far_atoms'_eV": -0.64, "nearest_atoms": "4 P at 2.33–2.39 Å", "ang_off_its_site": 0.11, "host_atoms_that_moved_over_0.3_bonds": 0, "Lowdin_charge_e": 0.52, "moment_added_to_the_cell_muB": 0.0, "charge_correction_eV": 0.1, "atoms": ["Sn 0.00 0.00 0.00", "P 1.23 -0.69 -1.86", "P 0.05 2.37 -0.14", "P -2.23 -0.68 -0.49", "P 1.24 -0.71 1.91", "B -2.89 0.11 1.21", "B 0.06 0.05 3.20", "B 1.33 -2.60 -1.34", "B -0.92 2.80 1.46", "B 0.03 0.06 -3.36", "B 3.00 0.11 -1.57", "B 1.97 2.79 -0.04", "P -1.89 -0.57 2.81", "B -2.13 -2.61 -0.79", "B 3.01 0.10 1.72", "B -0.92 2.80 -1.82"]}, "in_the_perfect_crystal": {"nearest_atoms": "4 P at 2.33 Å", "ang_off_its_site": 0.01, "host_atoms_that_moved_over_0.3_bonds": 0, "Lowdin_charge_e": 0.53, "moment_added_to_the_cell_muB": 0.0, "charge_correction_eV": 0.1, "atoms": ["Sn 0.00 0.00 0.00", "P 1.11 -0.78 1.89", "P 1.11 -0.78 -1.89", "P -2.19 -0.78 0.00", "P 0.00 2.33 0.00", "B 0.00 0.00 3.28", "B 0.00 0.00 -3.28", "B -2.86 0.00 1.65", "B -2.86 0.00 -1.65", "B -0.95 2.70 1.65", "B -0.95 2.70 -1.65", "B 1.91 2.69 0.00", "B -1.90 -2.70 0.00", "B 2.87 0.00 1.65", "B 2.87 0.00 -1.65", "B 0.96 -2.70 1.65", "B 0.96 -2.70 -1.65"]}}, "run_times": ["r²SCAN relaxation of the host alone in the dipole's cell, with a search for lower electronic states, in our DFT code (576 atoms): 23 s on one H100.", "a search of a defect's sites and shapes, with the learned potential PET-MAD, 2 runs (576 atoms): 283 to 374 s each on 16 vCPUs (AMD EPYC 9755).", "r²SCAN relaxation of the defect in the dipole's cell, with a search for lower electronic states, in our DFT code, 18 runs (576 atoms): 19 to 53 s each on one H100.", "relaxations with a learned potential, and not DFT, 7 runs (576 atoms): 5 to 14 s each on one shared H100.", "r²SCAN relaxation of the host after the guest has left, in the dipole's cell, with a search for lower electronic states, in our DFT code, 2 runs (576 atoms): 19 to 22 s each on one H100.", "HSE06 single point of the defect in the dipole's cell, with a search for lower electronic states, in our DFT code, 2 runs (576 atoms): 33 s each on one H100.", "HSE06 single point of the host alone in the dipole's cell, with a search for lower electronic states, in our DFT code (576 atoms): 33 s on one H100.", "r²SCAN relaxation of carriers that the clean core traps, in the dipole's cell, with a search for lower electronic states, in our DFT code, 2 runs (576 atoms): 20 to 26 s each on one H100.", "HSE06 single point of carriers that the clean core traps, in the dipole's cell, with a search for lower electronic states, in our DFT code (576 atoms): 36 s on one H100.", "dielectric-dependent r²SCAN hybrid single point of the defect in the dipole's cell, with a search for lower electronic states, in our DFT code (576 atoms): 40 s on one H100.", "dielectric-dependent r²SCAN hybrid single point of the host alone in the dipole's cell, with a search for lower electronic states, in our DFT code (576 atoms): 44 s on one H100.", "r²SCAN relaxation of the host alone in the perfect supercell, with a search for lower electronic states, in our DFT code (576 atoms): 20 s on one H100.", "r²SCAN relaxation of the defect in the perfect supercell, with a search for lower electronic states, in our DFT code, 3 runs (576 atoms): 19 to 35 s each on one H100.", "HSE06 single point of the defect in the perfect supercell, with a search for lower electronic states, in our DFT code (576 atoms): 32 s on one H100.", "HSE06 single point of the host alone in the perfect supercell, with a search for lower electronic states, in our DFT code (576 atoms): 32 s on one H100.", "dielectric-dependent r²SCAN hybrid single point of the defect in the perfect supercell, with a search for lower electronic states, in our DFT code (576 atoms): 40 s on one H100.", "dielectric-dependent r²SCAN hybrid single point of the host alone in the perfect supercell, with a search for lower electronic states, in our DFT code (576 atoms): 41 s on one H100."]}